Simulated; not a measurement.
{"formula": "CoNi3Rh3", "space_group": "P6_3/m", "property": "electric field gradients and quadrupole couplings", "method": {"name": "r²SCAN", "program": "our DFT code", "known_error": "In our tests on 74 crystals, none a known magnet or with a U, 83 quadrupole couplings lay typically 10% from the measured ones, but small ones can be far off, and in four salts with nearly degenerate d orbitals Fe's Mössbauer splittings were mostly 1.6 to 3 times too large."}, "notes": ["The gradients are for atoms at rest. Vzz is the tensor's principal value of largest size. A coupling is the size of eQVzz/h, for the isotope's tabulated quadrupole moment Q (Stone, IAEA, INDC(NDS)-0833, 2021).", "The gradient at Ni is less sure than the known error says. In our repeats of gradients over 0.3 × 10²¹ V/m² that passed our other checks, our DFT code's and VASP's sizes differed by over a quarter at 17 of 48 sites of Ni and 12 of 44 of Ir, against 4% of all others.", "The gradients are those of the magnetic state, whose order, uneven filling of the orbitals or slight distortion can give a site a gradient or an asymmetry that the structure's symmetry forbids. Where it makes a site's atoms differ, the largest is given. An NQR line leaves out the hyperfine field of that order, which would split it.", "The remaining notes are on the crystal's structure and ground state.", "r²SCAN puts the magnetic metals Cr, Fe and Co too low in energy beside many of their compounds, so one that has been made can seem unstable, most of all where that element is among its competing phases.", "r²SCAN can give a metal moments that are too large, or that the real one lacks, and can choose the wrong order."], "caution": "Some of these results are doubtful; see the notes after them.", "structure": {"cell": {"a": 6.88, "c": 4.181}, "sites": [["Co", "2c", "1/3", "2/3", 0.25], ["Ni", "6h", 0.0441, 0.2272, 0.25], ["Rh", "6h", 0.4635, 0.373, 0.25]], "relaxed_in": "r²SCAN", "starting_structure": "a calculated one from the Alexandria database"}, "values": {"sites": {"Co": {"Vzz_1e21_V_per_m2": -0.55, "asymmetry": 0.0, "Vzz_axis": "along c", "isotope": "59Co", "quadrupole_coupling_size_MHz": 5.55, "highest_NQR_line_MHz": 1.19}, "Ni": {"Vzz_1e21_V_per_m2": 1.39, "asymmetry": 0.75, "isotope": "61Ni", "quadrupole_coupling_size_MHz": 5.44, "highest_NQR_line_MHz": 2.96}, "Rh": {"Vzz_1e21_V_per_m2": 1.48, "asymmetry": 0.71}}}, "ground_state": {"method": "r²SCAN", "program": "our DFT code", "energy_above_hull_meV_per_atom": 28, "magnetic_order": "ferromagnetic"}, "notes_on_the_results": {"notes": ["By Löwdin's projections, Co's d orbitals hold 7.60 electrons, and dxy + dx²−y² − (dxz + dyz)/2 − dz² is +0.01, with z along the axis of Vzz. These counts move charge from anions to cations, so they compare only between sites with like neighbours, and to about 0.03 electron. A positive imbalance makes Vzz more positive, but uneven p orbitals, which aren't counted, often outweigh it.", "At Ni and Rh, a coarser mesh of k-points may change the gradient by up to a quarter, or by 0.04 × 10²¹ V/m² where it is small.", "The remaining notes are on the crystal's structure and ground state.", "The ground state leaves out spin–orbit coupling, which is strong on Rh, and can change or remove the moments, and with them the order and any gap."]}, "run_times": {"this_property": ["Our DFT code, r²SCAN single point with electric field gradients, 2 runs (14 atoms, spin-polarised): 44 s (588 k-points) and 2.9 min (1,500 k-points) on 16 vCPUs (Intel Xeon).", "Our DFT code, r²SCAN single point (14 atoms, 588 k-points, spin-polarised): 52 s on 16 vCPUs (Intel Xeon).", "Together these used 71 vCPU-minutes."]}}